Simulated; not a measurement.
{"material": "amorphous Si₀.₇Hf₀.₃O₂ on GaAs", "family": "amorphous insulators on silicon, germanium and other cubic channels", "design": {"channel": "GaAs", "host": "Si", "guest": "Hf", "share": 0.3, "nitrogen": 0}, "what": "one periodic stack of amorphous Si₀.₇Hf₀.₃O₂ and GaAs(001), with two interfaces", "formula": "Ga48Hf14As40O106Si33", "method": "A stack is periodic, with two abrupt interfaces on GaAs(001), and has no native oxide, interlayer, hydrogen or fixed charge. Both of the channel's faces end in Ga. The insulator has just enough extra anions to take the electrons of the faces' cut bonds. The insulator was melted and quenched between the faces by the learned potential PET-MAD, with every mass set to 25 u, under restraints that keep the channel whole, its back bonds free of anions, the anions apart and the film unpolarised. Then r²SCAN relaxed it for up to about eight steps at one k-point, with the channel's inner planes held, and lined up the two sides by the potentials at their atoms. The insulator's edges are medians over 6 cells of the glass alone, which PET-MAD quenched and r²SCAN relaxed. They are from PBE0 with 1/ε∞ of exact exchange, in one snapshot of PET-MAD's zero-point and 300 K vibrations. The channel's edges are HSE06's at r²SCAN's lattice, with the valence edge raised as spin–orbit coupling raises r²SCAN's. The code is our DFT code, but for the channel's lattice and spin–orbit shift and the glass's ε∞, which are VASP's.", "check_against_measurements": {"summary": "This method failed its check, against internal photoemission from one group on 12 channels and photoemission from seven groups on silicon. Between channels, a change in the insulator's conduction edge over the channel's valence edge was 0.68 eV off (root mean square), where 0.5 was allowed and predicting no change gives 0.70. A change of insulator was 0.69 eV off for electrons, against 0.64, and 0.87 for holes, against 0.92. Without silica, both were about twice as far off as predicting no change. Against internal photoemission, the conduction edges of insulators other than silica lay 0.5 eV too low on silicon, on average, and 0.5 eV too high on germanium. Barriers for holes were 0.7 eV too high on average, and Al₂O₃'s and HfO₂'s on silicon 0.9 to 2.3 eV too high. Nine of the alloy channels weren't compared, SiGe among them. The channel's gap, which the barrier for electrons subtracts, is unchecked, as are the density, the permittivity and the bonds.", "properties": {}}, "caveats": ["The potential feels no long-range field, and it sets where the ions near the interface end up, and so the interface's dipole. Melting eight pairs again in r²SCAN moved their mean barriers by up to 0.7 eV, and the standard errors leave that out.", "A stack has a gap if r²SCAN gives it over 0.3 eV at its one k-point. The others are averaged in, and the mean is unsound if they are the majority.", "By our own rule, a cell is partly crystallised if its cations' strongest Bragg peak is over half a perfect crystal's. Glassy ones have 0.15 to 0.4 of it, and some lie between.", "The hybrid's gaps of these glasses can miss those of real films by about 2 eV either way. Silica's is 9.9 eV against a measured 8.9 (Afanas'ev and Stesmans, 2000)."], "this_stack": {"electron_barrier_ev": 3.309, "hole_barrier_ev": 3.905, "r2scan_gap_at_one_k_point_ev": 1.657}, "mean_of_all_stacks": {"electron_barrier_ev": 3.045, "hole_barrier_ev": 4.17, "percent_with_a_gap": 100.0}, "partly_crystallised": false, "strongest_bragg_peak_of_the_cations": 0.208, "mean_atom_of_the_channel_faces": {"bonds_to_insulator_anions": 1.938, "bonds_to_insulator_cations": 0.062, "bonds_along_the_face": 0.0, "share_with_under_four_bonds": 0.188}, "largest_force_left_ev_angstrom": 0.082, "quench_ps": 13.8, "structure_from_learned_potential": {"lattice_angstrom": [[11.336, 0.0, 0.0], [0.0, 11.336, 0.0], [0.0, 0.0, 33.626]], "sites_fractional": [["Ga", 0.9858, 0.0194, 0.4165], ["Ga", 0.271, 0.2543, 0.4189], ["Ga", 0.9545, 0.5049, 0.4387], ["Ga", 0.2517, 0.7535, 0.4112], ["Ga", 0.5199, 0.0082, 0.4199], ["Ga", 0.7623, 0.2798, 0.4289], ["Ga", 0.4629, 0.4855, 0.4242], ["Ga", 0.7661, 0.7682, 0.409], ["As", 0.1185, 0.3797, 0.3863], ["As", 0.3832, 0.1204, 0.3791], ["As", 0.1232, 0.8887, 0.3789], ["As", 0.3681, 0.6161, 0.3746], ["As", 0.6194, 0.3831, 0.3849], ["As", 0.8617, 0.1439, 0.3781], ["As", 0.619, 0.877, 0.3743], ["As", 0.8828, 0.6177, 0.3795], ["Ga", 0.0035, 0.2574, 0.3393], ["Ga", 0.253, 0.0009, 0.3358], ["Ga", 0.0032, 0.7509, 0.3375], ["Ga", 0.2375, 0.4888, 0.3371], ["Ga", 0.5069, 0.2558, 0.3382], ["Ga", 0.7526, 0.0073, 0.336], ["Ga", 0.4943, 0.745, 0.335], ["Ga", 0.7471, 0.4983, 0.3387], ["As", 0.125, 0.125, 0.295], ["As", 0.375, 0.375, 0.295], ["As", 0.125, 0.625, 0.295], ["As", 0.375, 0.875, 0.295], ["As", 0.625, 0.125, 0.295], ["As", 0.875, 0.375, 0.295], ["As", 0.625, 0.625, 0.295], ["As", 0.875, 0.875, 0.295], ["Ga", 0.0, 0.0, 0.2529], ["Ga", 0.25, 0.25, 0.2529], ["Ga", 0.0, 0.5, 0.2529], ["Ga", 0.25, 0.75, 0.2529], ["Ga", 0.5, 0.0, 0.2529], ["Ga", 0.75, 0.25, 0.2529], ["Ga", 0.5, 0.5, 0.2529], ["Ga", 0.75, 0.75, 0.2529], ["As", 0.125, 0.375, 0.2107], ["As", 0.375, 0.125, 0.2107], ["As", 0.125, 0.875, 0.2107], ["As", 0.375, 0.625, 0.2107], ["As", 0.625, 0.375, 0.2107], ["As", 0.875, 0.125, 0.2107], ["As", 0.625, 0.875, 0.2107], ["As", 0.875, 0.625, 0.2107], ["Ga", 0.0, 0.25, 0.1686], ["Ga", 0.25, 0.0, 0.1686], ["Ga", 0.0, 0.75, 0.1686], ["Ga", 0.25, 0.5, 0.1686], ["Ga", 0.5, 0.25, 0.1686], ["Ga", 0.75, 0.0, 0.1686], ["Ga", 0.5, 0.75, 0.1686], ["Ga", 0.75, 0.5, 0.1686], ["As", 0.125, 0.125, 0.1264], ["As", 0.375, 0.375, 0.1264], ["As", 0.125, 0.625, 0.1264], ["As", 0.375, 0.875, 0.1264], ["As", 0.625, 0.125, 0.1264], ["As", 0.875, 0.375, 0.1264], ["As", 0.625, 0.625, 0.1264], ["As", 0.875, 0.875, 0.1264], ["Ga", 0.9975, 0.0054, 0.0847], ["Ga", 0.2504, 0.2473, 0.0855], ["Ga", 0.005, 0.4989, 0.0837], ["Ga", 0.2496, 0.7475, 0.0837], ["Ga", 0.5112, 0.9932, 0.0839], ["Ga", 0.7491, 0.2495, 0.0838], ["Ga", 0.5021, 0.5009, 0.0832], ["Ga", 0.7471, 0.7506, 0.0818], ["As", 0.1286, 0.367, 0.0437], ["As", 0.3902, 0.1311, 0.0446], ["As", 0.1254, 0.8838, 0.0438], ["As", 0.3764, 0.6231, 0.0411], ["As", 0.6331, 0.3791, 0.0393], ["As", 0.8748, 0.1281, 0.0416], ["As", 0.6332, 0.88, 0.0373], ["As", 0.8833, 0.6279, 0.04], ["Ga", 0.9859, 0.2674, 0.0004], ["Ga", 0.2825, 0.9899, 0.008], ["Ga", 0.9851, 0.7797, 0.0003], ["Ga", 0.2647, 0.4775, 0.0026], ["Ga", 0.5315, 0.2269, 0.0003], ["Ga", 0.7714, 0.0095, 0.9916], ["Ga", 0.4871, 0.7639, 0.9997], ["Ga", 0.7839, 0.4825, 0.9981], ["O", 0.1467, 0.3576, 0.8478], ["O", 0.5247, 0.4951, 0.9262], ["O", 0.2571, 0.2873, 0.6586], ["Si", 0.3143, 0.5396, 0.7463], ["Si", 0.1974, 0.6322, 0.8143], ["O", 0.3685, 0.364, 0.4456], ["Hf", 0.6616, 0.1563, 0.9221], ["Hf", 0.9901, 0.586, 0.7487], ["O", 0.4207, 0.8929, 0.724], ["Hf", 0.8389, 0.939, 0.6611], ["O", 0.4691, 0.343, 0.6832], ["Si", 0.4342, 0.4098, 0.5858], ["O", 0.6305, 0.2081, 0.7308], ["O", 0.1861, 0.5801, 0.7665], ["Hf", 0.3147, 0.3706, 0.8354], ["Si", 0.5416, 0.2522, 0.6497], ["O", 0.8876, 0.8885, 0.4254], ["O", 0.7502, 0.7971, 0.6781], ["Si", 0.0275, 0.0611, 0.5683], ["O", 0.4639, 0.5892, 0.4651], ["O", 0.0995, 0.3189, 0.4991], ["O", 0.5605, 0.8294, 0.8467], ["O", 0.8494, 0.9042, 0.7637], ["Hf", 0.2417, 0.8555, 0.9337], ["O", 0.7621, 0.9988, 0.6115], ["O", 0.141, 0.5366, 0.975], ["O", 0.3564, 0.858, 0.9812], ["O", 0.0696, 0.9679, 0.9192], ["Si", 0.7684, 0.0082, 0.5641], ["Si", 0.0776, 0.2451, 0.8644], ["Si", 0.6199, 0.5998, 0.9308], ["O", 0.7233, 0.304, 0.9012], ["O", 0.2422, 0.045, 0.6771], ["O", 0.7428, 0.5352, 0.9469], ["Hf", 0.8971, 0.9009, 0.9135], ["Si", 0.0519, 0.0188, 0.8181], ["O", 0.709, 0.9899, 0.8206], ["O", 0.2471, 0.1901, 0.4709], ["O", 0.1713, 0.9728, 0.8382], ["O", 0.0311, 0.1554, 0.8295], ["O", 0.393, 0.1687, 0.7449], ["O", 0.6558, 0.6544, 0.8881], ["Si", 0.9412, 0.6871, 0.5136], ["O", 0.5815, 0.7259, 0.5415], ["Si", 0.343, 0.6394, 0.4852], ["Hf", 0.2748, 0.6567, 0.633], ["O", 0.9409, 0.8231, 0.4963], ["O", 0.9661, 0.2908, 0.8897], ["O", 0.3688, 0.429, 0.7703], ["O", 0.5085, 0.3034, 0.606], ["O", 0.2887, 0.7539, 0.4621], ["O", 0.9741, 0.5819, 0.6879], ["O", 0.5223, 0.7274, 0.683], ["O", 0.2989, 0.4935, 0.7003], ["Si", 0.1388, 0.6257, 0.939], ["O", 0.5079, 0.516, 0.566], ["O", 0.554, 0.026, 0.4707], ["O", 0.054, 0.9223, 0.5706], ["O", 0.2796, 0.2058, 0.8136], ["Si", 0.4408, 0.3807, 0.9308], ["Si", 0.737, 0.2064, 0.6992], ["O", 0.2931, 0.7421, 0.6825], ["Hf", 0.8333, 0.6466, 0.6399], ["Si", 0.4075, 0.7577, 0.7102], ["Hf", 0.1306, 0.1675, 0.6622], ["O", 0.0617, 0.5643, 0.9042], ["O", 0.369, 0.4694, 0.6261], ["O", 0.945, 0.7523, 0.8864], ["Si", 0.4727, 0.6567, 0.5616], ["O", 0.8707, 0.3779, 0.4479], ["Hf", 0.8568, 0.4059, 0.9101], ["O", 0.8321, 0.5708, 0.7705], ["O", 0.8399, 0.2931, 0.7149], ["O", 0.7765, 0.7694, 0.8248], ["O", 0.3522, 0.3925, 0.9679], ["O", 0.6669, 0.0814, 0.5392], ["Si", 0.719, 0.7356, 0.5529], ["Si", 0.111, 0.1764, 0.4903], ["O", 0.0232, 0.4105, 0.7444], ["O", 0.3449, 0.8938, 0.8911], ["O", 0.1124, 0.1149, 0.5338], ["O", 0.6344, 0.1108, 0.9811], ["O", 0.0564, 0.6292, 0.8271], ["O", 0.016, 0.6966, 0.5547], ["Si", 0.1258, 0.0959, 0.9344], ["O", 0.0595, 0.987, 0.771], ["Si", 0.3963, 0.1538, 0.7946], ["Hf", 0.5234, 0.3298, 0.7512], ["O", 0.7287, 0.7821, 0.4615], ["O", 0.7809, 0.0754, 0.6904], ["Si", 0.8174, 0.9009, 0.8102], ["O", 0.3433, 0.3619, 0.5524], ["Si", 0.6555, 0.6986, 0.696], ["O", 0.9791, 0.9334, 0.6973], ["O", 0.8727, 0.8702, 0.9728], ["O", 0.8895, 0.3757, 0.9725], ["Si", 0.6715, 0.087, 0.4906], ["Si", 0.9782, 0.6234, 0.8694], ["Hf", 0.3945, 0.0507, 0.7012], ["O", 0.245, 0.5343, 0.4858], ["O", 0.9254, 0.5146, 0.6186], ["O", 0.0197, 0.354, 0.6677], ["O", 0.7365, 0.8934, 0.8903], ["O", 0.8919, 0.0755, 0.5537], ["O", 0.6279, 0.4627, 0.7561], ["O", 0.0811, 0.7525, 0.9557], ["O", 0.6584, 0.6952, 0.7437], ["O", 0.7086, 0.5821, 0.6756], ["O", 0.9361, 0.7973, 0.6241], ["Si", 0.339, 0.3968, 0.6676], ["Si", 0.0245, 0.4913, 0.6521], ["O", 0.806, 0.6546, 0.5259], ["O", 0.022, 0.7592, 0.7483], ["Si", 0.9807, 0.3116, 0.7142], ["O", 0.0328, 0.1054, 0.4589], ["O", 0.6239, 0.6108, 0.8139], ["O", 0.9342, 0.9464, 0.8361], ["O", 0.9912, 0.5991, 0.48], ["O", 0.573, 0.7003, 0.9599], ["O", 0.0504, 0.1662, 0.9657], ["O", 0.6858, 0.2145, 0.4707], ["Hf", 0.2674, 0.3701, 0.4994], ["O", 0.5192, 0.2638, 0.9453], ["O", 0.7274, 0.6901, 0.5978], ["O", 0.1613, 0.1718, 0.8958], ["O", 0.42, 0.6987, 0.6032], ["O", 0.2566, 0.7593, 0.8114], ["Si", 0.6381, 0.9483, 0.8607], ["O", 0.1654, 0.7616, 0.6086], ["O", 0.0488, 0.1869, 0.7132], ["O", 0.0505, 0.1186, 0.6121], ["O", 0.1534, 0.5262, 0.638], ["O", 0.872, 0.5298, 0.8675], ["O", 0.4223, 0.0189, 0.8051], ["O", 0.5764, 0.0584, 0.8822], ["O", 0.4943, 0.2581, 0.8047], ["O", 0.3645, 0.6745, 0.5307], ["Si", 0.8318, 0.8765, 0.4716], ["Hf", 0.325, 0.9015, 0.8344], ["Si", 0.6899, 0.5825, 0.7719], ["O", 0.2846, 0.545, 0.836], ["O", 0.8084, 0.061, 0.937], ["Si", 0.041, 0.7937, 0.5896], ["O", 0.7612, 0.8723, 0.5469], ["O", 0.387, 0.3522, 0.8878], ["O", 0.2428, 0.0381, 0.9562], ["O", 0.7887, 0.0094, 0.4794], ["Si", 0.6552, 0.7148, 0.845], ["O", 0.3963, 0.6567, 0.7451], ["Si", 0.9828, 0.8954, 0.7435], ["O", 0.6801, 0.2631, 0.6582], ["O", 0.4906, 0.1223, 0.6585], ["O", 0.26, 0.6821, 0.9225]]}, "structure_after_r2scan": {"lattice_angstrom": [[11.336, 0.0, 0.0], [0.0, 11.336, 0.0], [0.0, 0.0, 33.626]], "sites_fractional": [["Ga", 0.9862, 0.0154, 0.4165], ["Ga", 0.2715, 0.2496, 0.4197], ["Ga", 0.9613, 0.4968, 0.4384], ["Ga", 0.251, 0.7511, 0.4121], ["Ga", 0.5185, 0.0037, 0.4197], ["Ga", 0.762, 0.2765, 0.4295], ["Ga", 0.4621, 0.4814, 0.4249], ["Ga", 0.7644, 0.7638, 0.4084], ["As", 0.1189, 0.3765, 0.3876], ["As", 0.3835, 0.1186, 0.379], ["As", 0.1242, 0.8867, 0.3791], ["As", 0.3682, 0.6144, 0.3752], ["As", 0.6196, 0.3816, 0.3855], ["As", 0.8613, 0.1417, 0.3788], ["As", 0.6194, 0.8754, 0.3739], ["As", 0.8836, 0.6148, 0.3798], ["Ga", 0.002, 0.2558, 0.3395], ["Ga", 0.2528, 0.0003, 0.3357], ["Ga", 0.0016, 0.7493, 0.3376], ["Ga", 0.2365, 0.4882, 0.3375], ["Ga", 0.5072, 0.2557, 0.3384], ["Ga", 0.7528, 0.0068, 0.336], ["Ga", 0.4932, 0.744, 0.3351], ["Ga", 0.7467, 0.4977, 0.3389], ["As", 0.125, 0.125, 0.295], ["As", 0.375, 0.375, 0.295], ["As", 0.125, 0.625, 0.295], ["As", 0.375, 0.875, 0.295], ["As", 0.625, 0.125, 0.295], ["As", 0.875, 0.375, 0.295], ["As", 0.625, 0.625, 0.295], ["As", 0.875, 0.875, 0.295], ["Ga", 0.0, 0.0, 0.2529], ["Ga", 0.25, 0.25, 0.2529], ["Ga", 0.0, 0.5, 0.2529], ["Ga", 0.25, 0.75, 0.2529], ["Ga", 0.5, 0.0, 0.2529], ["Ga", 0.75, 0.25, 0.2529], ["Ga", 0.5, 0.5, 0.2529], ["Ga", 0.75, 0.75, 0.2529], ["As", 0.125, 0.375, 0.2107], ["As", 0.375, 0.125, 0.2107], ["As", 0.125, 0.875, 0.2107], ["As", 0.375, 0.625, 0.2107], ["As", 0.625, 0.375, 0.2107], ["As", 0.875, 0.125, 0.2107], ["As", 0.625, 0.875, 0.2107], ["As", 0.875, 0.625, 0.2107], ["Ga", 0.0, 0.25, 0.1686], ["Ga", 0.25, 0.0, 0.1686], ["Ga", 0.0, 0.75, 0.1686], ["Ga", 0.25, 0.5, 0.1686], ["Ga", 0.5, 0.25, 0.1686], ["Ga", 0.75, 0.0, 0.1686], ["Ga", 0.5, 0.75, 0.1686], ["Ga", 0.75, 0.5, 0.1686], ["As", 0.125, 0.125, 0.1264], ["As", 0.375, 0.375, 0.1264], ["As", 0.125, 0.625, 0.1264], ["As", 0.375, 0.875, 0.1264], ["As", 0.625, 0.125, 0.1264], ["As", 0.875, 0.375, 0.1264], ["As", 0.625, 0.625, 0.1264], ["As", 0.875, 0.875, 0.1264], ["Ga", 0.997, 0.0061, 0.085], ["Ga", 0.2507, 0.2465, 0.0857], ["Ga", 0.0045, 0.4988, 0.0839], ["Ga", 0.2497, 0.7469, 0.0839], ["Ga", 0.5098, 0.9938, 0.084], ["Ga", 0.7487, 0.2498, 0.0839], ["Ga", 0.5021, 0.5007, 0.0834], ["Ga", 0.746, 0.7503, 0.0821], ["As", 0.1262, 0.3645, 0.0443], ["As", 0.3868, 0.1285, 0.0443], ["As", 0.1233, 0.8818, 0.0443], ["As", 0.375, 0.6211, 0.0414], ["As", 0.6314, 0.3781, 0.0393], ["As", 0.8729, 0.127, 0.0419], ["As", 0.6303, 0.8788, 0.0375], ["As", 0.8799, 0.6256, 0.0406], ["Ga", 0.9841, 0.2659, 0.0007], ["Ga", 0.2793, 0.9857, 0.0079], ["Ga", 0.9795, 0.7791, 0.0022], ["Ga", 0.2617, 0.4758, 0.0035], ["Ga", 0.5295, 0.2249, 0.0011], ["Ga", 0.7677, 0.008, 0.9921], ["Ga", 0.484, 0.7616, 0.0001], ["Ga", 0.7824, 0.4806, 0.998], ["O", 0.1452, 0.3522, 0.8477], ["O", 0.5208, 0.4932, 0.9286], ["O", 0.2526, 0.2796, 0.6579], ["Si", 0.3072, 0.53, 0.7471], ["Si", 0.1947, 0.6252, 0.816], ["O", 0.3695, 0.3584, 0.4464], ["Hf", 0.6569, 0.1546, 0.9226], ["Hf", 0.9864, 0.5776, 0.7475], ["O", 0.4111, 0.8831, 0.7248], ["Hf", 0.8346, 0.9325, 0.6608], ["O", 0.4625, 0.3366, 0.6842], ["Si", 0.4296, 0.4055, 0.5866], ["O", 0.6279, 0.2021, 0.7317], ["O", 0.1802, 0.5713, 0.7683], ["Hf", 0.3135, 0.3635, 0.8355], ["Si", 0.5353, 0.2458, 0.6506], ["O", 0.8873, 0.8848, 0.425], ["O", 0.7447, 0.7918, 0.6781], ["Si", 0.0231, 0.0543, 0.5678], ["O", 0.4607, 0.5829, 0.4666], ["O", 0.0977, 0.3142, 0.4991], ["O", 0.5569, 0.8252, 0.8471], ["O", 0.8462, 0.8973, 0.7643], ["Hf", 0.2343, 0.8514, 0.934], ["O", 0.7572, 0.9944, 0.6117], ["O", 0.1365, 0.54, 0.9783], ["O", 0.3502, 0.8517, 0.9815], ["O", 0.0659, 0.9646, 0.9202], ["Si", 0.7634, 0.0025, 0.5641], ["Si", 0.0752, 0.2399, 0.8642], ["Si", 0.6171, 0.5973, 0.9315], ["O", 0.7229, 0.3017, 0.9033], ["O", 0.2375, 0.0382, 0.678], ["O", 0.7415, 0.5348, 0.9472], ["Hf", 0.8918, 0.8987, 0.9149], ["Si", 0.0499, 0.0115, 0.8184], ["O", 0.7064, 0.9852, 0.8213], ["O", 0.2462, 0.1842, 0.4716], ["O", 0.1693, 0.9651, 0.8386], ["O", 0.0292, 0.1483, 0.8299], ["O", 0.3892, 0.1591, 0.7457], ["O", 0.6491, 0.6504, 0.8884], ["Si", 0.9352, 0.6817, 0.513], ["O", 0.5741, 0.7208, 0.541], ["Si", 0.3382, 0.6323, 0.4855], ["Hf", 0.2687, 0.6502, 0.632], ["O", 0.9358, 0.8186, 0.4966], ["O", 0.964, 0.2881, 0.8894], ["O", 0.3646, 0.4203, 0.771], ["O", 0.5013, 0.2972, 0.6071], ["O", 0.2861, 0.7494, 0.4633], ["O", 0.9685, 0.574, 0.6874], ["O", 0.5175, 0.721, 0.6838], ["O", 0.287, 0.4809, 0.7018], ["Si", 0.126, 0.6232, 0.9409], ["O", 0.5072, 0.5111, 0.5683], ["O", 0.5517, 0.0231, 0.4704], ["O", 0.0499, 0.9156, 0.5698], ["O", 0.2769, 0.1974, 0.8146], ["Si", 0.437, 0.3783, 0.9315], ["Si", 0.7327, 0.1994, 0.6993], ["O", 0.2873, 0.7292, 0.6826], ["Hf", 0.8265, 0.6402, 0.6385], ["Si", 0.4009, 0.7477, 0.7104], ["Hf", 0.1268, 0.1597, 0.6616], ["O", 0.0405, 0.5563, 0.9092], ["O", 0.364, 0.4651, 0.6272], ["O", 0.9391, 0.7489, 0.8882], ["Si", 0.4677, 0.6503, 0.5619], ["O", 0.8699, 0.3753, 0.4481], ["Hf", 0.8569, 0.4045, 0.9103], ["O", 0.83, 0.5635, 0.7708], ["O", 0.8367, 0.2856, 0.7145], ["O", 0.7732, 0.765, 0.8258], ["O", 0.3456, 0.3904, 0.9679], ["O", 0.663, 0.076, 0.5391], ["Si", 0.7122, 0.7295, 0.5519], ["Si", 0.1095, 0.1718, 0.4906], ["O", 0.0205, 0.4028, 0.7439], ["O", 0.3401, 0.8863, 0.8919], ["O", 0.1092, 0.111, 0.5344], ["O", 0.6333, 0.1108, 0.9821], ["O", 0.0575, 0.626, 0.8316], ["O", 0.0075, 0.6899, 0.5549], ["Si", 0.1231, 0.0927, 0.9349], ["O", 0.0566, 0.9783, 0.7714], ["Si", 0.3933, 0.1456, 0.7953], ["Hf", 0.52, 0.3227, 0.7519], ["O", 0.7258, 0.7798, 0.4609], ["O", 0.7758, 0.068, 0.6905], ["Si", 0.8144, 0.8961, 0.8109], ["O", 0.3385, 0.3609, 0.553], ["Si", 0.6515, 0.6926, 0.696], ["O", 0.9738, 0.9249, 0.6976], ["O", 0.8677, 0.8695, 0.9744], ["O", 0.8889, 0.3751, 0.973], ["Si", 0.6691, 0.083, 0.4904], ["Si", 0.9703, 0.6198, 0.8712], ["Hf", 0.3892, 0.0415, 0.702], ["O", 0.2396, 0.5277, 0.4844], ["O", 0.9193, 0.508, 0.6179], ["O", 0.0145, 0.3475, 0.6672], ["O", 0.7322, 0.8887, 0.8912], ["O", 0.8875, 0.0684, 0.5537], ["O", 0.6243, 0.4557, 0.7569], ["O", 0.0722, 0.751, 0.9574], ["O", 0.6561, 0.6879, 0.7437], ["O", 0.704, 0.5764, 0.6753], ["O", 0.9293, 0.7916, 0.6236], ["Si", 0.3323, 0.3901, 0.6681], ["Si", 0.0183, 0.4844, 0.6512], ["O", 0.7993, 0.6496, 0.5248], ["O", 0.0176, 0.7509, 0.7486], ["Si", 0.9772, 0.3041, 0.7135], ["O", 0.0307, 0.1009, 0.4595], ["O", 0.6223, 0.6056, 0.8141], ["O", 0.9315, 0.9408, 0.8366], ["O", 0.9877, 0.5946, 0.4799], ["O", 0.5732, 0.6988, 0.9609], ["O", 0.048, 0.162, 0.9666], ["O", 0.6851, 0.2113, 0.4713], ["Hf", 0.2654, 0.365, 0.4991], ["O", 0.5155, 0.2618, 0.9463], ["O", 0.7199, 0.6811, 0.5967], ["O", 0.158, 0.1679, 0.8962], ["O", 0.4147, 0.695, 0.6034], ["O", 0.2557, 0.7514, 0.8119], ["Si", 0.6348, 0.9441, 0.8613], ["O", 0.1576, 0.7555, 0.6091], ["O", 0.0456, 0.1795, 0.7126], ["O", 0.0454, 0.1088, 0.6122], ["O", 0.1477, 0.5194, 0.6377], ["O", 0.8641, 0.5271, 0.8667], ["O", 0.4212, 0.0115, 0.8065], ["O", 0.5736, 0.0545, 0.8828], ["O", 0.4913, 0.2505, 0.8052], ["O", 0.3568, 0.661, 0.5319], ["Si", 0.8298, 0.8731, 0.4706], ["Hf", 0.3233, 0.8935, 0.8351], ["Si", 0.6876, 0.5757, 0.7721], ["O", 0.284, 0.5376, 0.8368], ["O", 0.8036, 0.0588, 0.9371], ["Si", 0.0344, 0.7878, 0.589], ["O", 0.7552, 0.8661, 0.5478], ["O", 0.3859, 0.349, 0.8882], ["O", 0.2407, 0.0353, 0.9564], ["O", 0.7862, 0.0051, 0.4794], ["Si", 0.6514, 0.7102, 0.8452], ["O", 0.3906, 0.6459, 0.7451], ["Si", 0.9787, 0.8875, 0.7438], ["O", 0.6739, 0.2575, 0.6589], ["O", 0.486, 0.1156, 0.66], ["O", 0.2429, 0.678, 0.9207]]}, "definitions": "The barrier for holes is the channel's valence edge less the insulator's, and that for electrons is the insulator's conduction edge less the channel's. By our own rule, the glass's valence edge passes over one filled level for every 20 anions, which in oxides usually puts it 0.2 to 0.7 eV under the highest, and with nitrogen can put it further. Its conduction edge passes over up to as many empty levels that are spread over fewer than ten atoms.", "run_times": ["r²SCAN and HSE06 on the channel's crystal in our DFT code (8 atoms): 46 s on 16 vCPUs (Intel Xeon).", "melt, quench and vibrations of the glass with PET-MAD, 6 runs (111 atoms): 2,100 to 2,562 s each on 4 vCPUs (AMD EPYC).", "r²SCAN relaxation of the glass in our DFT code, 6 runs (111 atoms): 136 to 384 s each on 16 vCPUs (AMD EPYC, Intel Xeon).", "levels of the glass in our DFT code, once with HSE06 and twice with dielectric-dependent PBE0, 6 runs (111 atoms): 381 to 595 s each on 16 vCPUs (AMD EPYC, Intel Xeon).", "melt and quench of the insulator on the channel with PET-MAD, 10 runs (241 atoms): 856 to 1,447 s each on 16 vCPUs (AMD EPYC, Intel Xeon).", "r²SCAN relaxation of the stack in our DFT code, 10 runs (241 atoms): 224 to 733 s each on 16 vCPUs (AMD EPYC, Intel Xeon)."]}